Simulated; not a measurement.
{"formula": "MoAl5", "space_group": "P6_322", "property": "core-level binding energy in X-ray photoemission", "of": {"line": "Al 2p3/2"}, "method": {"name": "HSE06 without the valence electrons' spin–orbit coupling, with a core electron lifted to the Fermi level on one atom in a supercell of 36 atoms, and the valence electrons relaxed (ΔSCF)", "program": "dft", "known_error": "In our tests without moments, this calculation in HSE06 missed 25 measured lines of B to Ti by 0.45 eV on average, mostly on the low side."}, "notes": ["The sites of Al are numbered as the structure lists them, and a value without a site is the mean over its atoms.", "The energies are the calculation's own, with no measured line to set their scale. In the supercell, the DFT code's search for a lower state of the electrons was off. Satellites, vibrations and surfaces are left out."], "values": {"binding_energy_from_the_fermi_level_eV": 72.75, "binding_energy_from_the_fermi_level_by_site_eV": {"Al1": 72.91, "Al2": 72.56, "Al3": 72.76}, "counted_from": "the Fermi level"}, "structure": {"cell": {"a": 4.872, "c": 8.835}, "sites": [["Mo", "2c", "1/3", "2/3", 0.25], ["Al", "2b", 0, 0, 0.25], ["Al", "2d", "1/3", "2/3", 0.75], ["Al", "6g", 0.6626, 0, 0]], "relaxed_in": "r²SCAN", "starting_structure": "a measured one from the Crystallography Open Database"}, "ground_state": {"method": "r²SCAN", "program": "dft", "energy_above_hull_meV_per_atom": 0, "magnetic_order": "none"}, "notes_on_the_results": {"notes": ["The same calculation in plain r²SCAN gives a mean of 74.24 eV. Part of that difference is the core's own, and alike in all of the element's crystals."]}, "run_times": {"this_property": ["HSE06 single point (12 atoms, 192 k-points): 52 s on 16 vCPUs (AMD EPYC).", "HSE06 ΔSCF core-level binding energy from a ground state and a spin-polarised core-hole run, 3 runs (36 atoms, 4×4×4 k-mesh): 6.4 to 7.0 min each on 32 vCPUs (AMD EPYC), summing to 20 min.", "r²SCAN single point (12 atoms, 192 k-points): 6 s on 4 vCPUs (AMD EPYC).", "r²SCAN ΔSCF core-level binding energy from a ground state and a spin-polarised core-hole run, 3 runs (36 atoms, 4×4×4 k-mesh): 37 to 54 s each on 16 vCPUs (AMD EPYC), summing to 2.1 min.", "Together these used 12 vCPU-hours."]}}